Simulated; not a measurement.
{"formula": "BaCO3", "space_group": "Pnma", "property": "relaxed structure and ground state", "method": {"name": "vdW-DF-cx", "program": "VASP 6.6.1", "in_general": "The crystal is relaxed with density functional theory in VASP, a plane-wave PAW code, using vdW-DF-cx, a nonlocal van der Waals functional, with spin. DFT starts from a learned potential's guess (PET-MAD or PET-OMat) where that lies near the starting structure, and from the starting structure too where the guess goes far. A few collinear magnetic orders are tried wherever a moment survives, and the relaxation keeps the starting symmetry unless such an order lowers it. All this is at 0 K, for perfectly ordered crystals, without zero-point energy, spin–orbit coupling or a Hubbard U. VASP gives the energies, forces and stresses, and our own optimiser moves the atoms and the cell, with the stress corrected for the finite cutoff."}, "structure": {"cell": {"a": 6.307, "b": 5.324, "c": 8.894}, "sites": [["Ba", "4c", 0.2451, 0.25, 0.0836], ["C", "4c", 0.086, 0.25, 0.7431], ["O", "4c", 0.0945, 0.25, 0.5973], ["O", "8d", 0.086, 0.0388, 0.8163]], "relaxed_in": "vdW-DF-cx", "starting_structure": "a measured one from the Crystallography Open Database", "before_relaxation": {"space_group": "Pnma", "cell": {"a": 6.434, "b": 5.315, "c": 8.904}, "sites": [["Ba", "4c", 0.2456, 0.25, 0.0836], ["C", "4c", 0.0783, 0.25, 0.7444], ["O", "4c", 0.0894, 0.25, 0.5989], ["O", "8d", 0.082, 0.0399, 0.8168]]}}, "values": {"volume_Å3_per_atom": 14.93, "density_g_per_cm3": 4.39, "formation_energy_eV_per_atom": -2.383, "band_gap_eV": 4.49, "least_direct_gap_eV": 4.49, "magnetic_order": "none"}, "measured": ["Measured at an unlisted temperature: a = 6.434 Å, b = 5.315 Å and c = 8.904 Å (Antao and Hassan, The Canadian Mineralogist, 2009; COD 9013804). The relaxed volume is 1.9% smaller. In the measured cell, the relaxed fractional coordinates put every atom within 0.06 Å of its measured place."], "notes_on_the_results": {"notes": ["Relaxed BaCO₃: space group Pnma, 20 atoms in the primitive cell, 14.93 Å³ per atom, 4.39 g/cm³", "Neighbours: Ba has 9 O at 2.73 to 2.85 Å. C has 3 O at 1.30 Å. O1 has 1 C at 1.30 Å and 3 Ba (1 at 2.73 and 2 at 2.85 Å). O2 has 1 C at 1.30 Å and 3 Ba (1 at 2.74, 1 at 2.79 and 1 at 2.81 Å). The shortest Ba–C distance is 3.19 Å.", "Formation energy: −2.383 eV per atom, from bcc Ba (space group Im-3m), graphite (space group P6_3/mmc) and O₂ molecules.", "Magnetism: no moments survive from a start with parallel spins.", "Band gap (vdW-DF-cx): 4.49 eV, direct, at Γ."]}, "run_times": {"this_calculation": ["VASP, vdW-DF-cx single point, 2 runs (20 atoms): 77 s (72 k-points) and 1.7 min (18 k-points, spin-polarised, light settings) on 32 vCPUs (AMD EPYC).", "The learned potential PET-OMat, finite-difference Hessian to precondition DFT's relaxation (20 atoms): 9 s on 4 vCPUs (Intel Xeon).", "VASP, vdW-DF-cx relaxation (20 atoms, 18 k-points, 4 steps): 2.3 min on 32 vCPUs (AMD EPYC).", "VASP, vdW-DF-cx single point with band energies (20 atoms, 36 k-points, bands at 83 k-points): 3.4 min on 32 vCPUs (AMD EPYC).", "Together these used 4.7 vCPU-hours."]}}